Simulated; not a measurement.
{"formula": "C14H10BrN3", "space_group": "Cc", "property": "orbital make-up of the electronic states", "method": {"name": "r²SCAN+rVV10, with Löwdin's projections of the states", "program": "our DFT code", "known_error": "In our tests on 61 crystals, our DFT code and VASP agreed within 0.05 eV on a centre and 1 point on a share nine times in ten, but another choice of orbitals often changes a share by 10 to 60% of itself, and typically moves a centre by 0.1 eV, or by 0.3 for an early metal's d and 0.7 for a metal's p."}, "notes": ["Our DFT code projects the states on free atoms' orbitals, made orthogonal by Löwdin's method, and our own script averages over energy, so counts and shares are approximate.", "A shell's centre is the mean energy of the middle 80% of its filled states, over all its element's atoms, and its marks are the means around their 10% and 90% points. Its count includes its share of the bonds, so a formally empty shell has one too.", "Energies are from the valence-band top, and states are counted down to −12 eV. A shell may have gaps between its marks, so its centre is a mean and needn't be a level. Weight in a distant band can pull a mark far out, and the centre too.", "The shares of the highest filled and the lowest empty state are means over any states that are degenerate with them. Those within 0.3 eV can differ, since a flatter band nearby can outweigh that state.", "The rest of the states lies in shells that aren't named, such as most elements' outer s, or in no orbital, as between the atoms.", "These states are calculated without spin–orbit coupling, which would split Br 4p.", "The remaining notes are on the crystal's structure and ground state.", "In a crystal of molecules, the gap in r²SCAN+rVV10 was typically 35 to 45% narrower than by G₀W₀ in our tests."], "caution": "Some of these results are doubtful; see the notes after them.", "values": {"filled_shells": {"C 2p": {"electrons_per_atom": 2.7, "centre_eV": -5.57, "lower_mark_eV": -10.1, "upper_mark_eV": -1.8}, "H 1s": {"electrons_per_atom": 0.7, "centre_eV": -6.81, "lower_mark_eV": -10.7, "upper_mark_eV": -3.9}, "N 2p": {"electrons_per_atom": 3.4, "centre_eV": -4.99, "lower_mark_eV": -9.8, "upper_mark_eV": -1.4}, "Br 4p": {"electrons_per_atom": 5.0, "centre_eV": -3.27, "lower_mark_eV": -6.4, "upper_mark_eV": -1.7}}, "shares_within_0.3_eV_of_the_valence_band_top_percent": {"C 2p": 63, "N 2p": 36, "Br 4p": 1, "the rest": 1}, "shares_within_0.3_eV_of_the_conduction_band_bottom_percent": {"C 2p": 74, "N 2p": 21, "Br 4p": 1, "the rest": 4}, "shares_of_the_highest_filled_state_percent": {"C 2p": 63, "N 2p": 36, "the rest": 1}, "shares_of_the_lowest_empty_state_percent": {"C 2p": 74, "N 2p": 21, "Br 4p": 1, "the rest": 4}}, "structure": {"cell": {"a": 4.089, "b": 20.8, "c": 14.17, "beta": 94.65}, "sites": [["C", "4a", 0, 0.0133, 0], ["C", "4a", 0.0024, 0.1431, 0.771], ["C", "4a", 0.0261, 0.2433, 0.4145], ["C", "4a", 0.1621, 0.0863, 0.1597], ["C", "4a", 0.1839, 0.2726, 0.765], ["C", "4a", 0.2019, 0.0144, 0.5737], ["C", "4a", 0.214, 0.1685, 0.8416], ["C", "4a", 0.2755, 0.0239, 0.1544], ["C", "4a", 0.3083, 0.2333, 0.8401], ["C", "4a", 0.3319, 0.079, 0.5681], ["C", "4a", 0.3757, 0.3175, 0.1963], ["C", "4a", 0.3843, 0.4243, 0.5045], ["C", "4a", 0.4676, 0.3872, 0.5843], ["C", "4a", 0.4715, 0.2526, 0.1938], ["H", "4a", 0.0524, 0.3113, 0.0752], ["H", "4a", 0.2259, 0.1143, 0.2231], ["H", "4a", 0.2544, 0.3228, 0.7633], ["H", "4a", 0.2329, 0.4048, 0.4452], ["H", "4a", 0.2438, 0.1095, 0.509], ["H", "4a", 0.3055, 0.1383, 0.9001], ["H", "4a", 0.3756, 0.2223, 0.1357], ["H", "4a", 0.3773, 0.3382, 0.5869], ["H", "4a", 0.4269, 0.0028, 0.2126], ["H", "4a", 0.4307, 0.4069, 0.2723], ["N", "4a", 0.0476, 0.4014, 0.133], ["N", "4a", 0.1583, 0.3411, 0.1264], ["N", "4a", 0.207, 0.2269, 0.4773], ["Br", "4a", 0.3731, 0.4659, 0.8875]], "relaxed_in": "r²SCAN+rVV10", "starting_structure": "a measured one from the Crystallography Open Database"}, "ground_state": {"method": "r²SCAN+rVV10", "program": "our DFT code", "energy_above_hull_meV_per_atom": 311, "magnetic_order": "none"}, "notes_on_the_results": {"notes": ["What a shell has below the lowest energy that is counted, as in the 2s bands of N, O and F, is left out, so its count can be short. That limit may run through a band here, so the marks and centres of C 2p and H 1s may depend on it."]}, "run_times": {"this_property": ["Our DFT code, r²SCAN+rVV10 single point with density of states (56 atoms, 147 k-points, 784-point k-mesh for the density of states): 9.6 min on 16 vCPUs (Intel Xeon)."]}}